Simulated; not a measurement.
{"formula": "Zr3IrGa5", "space_group": "P-62m", "property": "relaxed structure and formation energy", "method": {"name": "r²SCAN", "program": "dft", "known_error": "On alloys and other crystals with few anions or none in our tests, it missed measured formation enthalpies by 0.05 eV per atom and volumes by 1.5% on average. Its competing phases and elements may have used any of our builds. Put on one zero, their energies agreed within 0.13 meV per atom in nine of ten, but about one magnetic run in fifty ended in another state."}, "notes": ["A learned potential took the relaxation's first steps, and DFT finished it. No distortion of lower symmetry was looked for, except any that an order of spins or orbitals brings, so the crystal may be unstable against one.", "The values with spin–orbit coupling rest on a further run, with no atom moved. All the others leave it out.", "The hull is built from a list of measured and predicted phases of these elements, in the same method. Most of those were relaxed by a learned potential and then loosely by DFT, which in a few left the potential's cell as it was.", "In our tests the cohesive energies of 22 transition metals missed by 0.4 eV per atom on average, and a compound carries its elements' errors in proportion.", "The states at the Fermi level are averaged over about 0.1 eV.", "A label such as Ga1 counts that element's sites, in the structure's order.", "The formation energy is relative to ω-Zr (lower in r²SCAN than its usual form), fcc Ir and α-Ga.", "Our list of phases has no other structure of this formula, so none was compared."], "values": {"formation_energy_eV_per_atom": -0.742, "energy_above_hull_meV_per_atom": 0, "cohesive_energy_eV_per_atom": 5.01, "band_gap_eV": 0.0, "states_at_fermi_level_per_eV_per_atom": 0.33, "unenhanced_sommerfeld_coefficient_mJ_per_K2_per_mol_of_atoms": 0.77, "density_g_per_cm3": 8.67, "volume_Å3_per_atom": 17.33, "magnetic_order": "none", "formation_energy_with_spin_orbit_eV_per_atom": -0.741, "band_gap_with_spin_orbit_eV": 0.0, "states_at_fermi_level_with_spin_orbit_per_eV_per_atom": 0.33, "dimensions_of_bonding": 3, "is_polar": false, "nearest_neighbours_Å": {"Ga–Ga": 2.56, "Ir–Ga": 2.61, "Zr–Ir": 2.74}, "neighbours": {"Zr": "1 Ir at 2.74 Å, 10 Ga (4 at 2.86, 2 at 3.06 and 4 at 3.13 Å) and 4 Zr at 3.49 Å", "Ir": "6 Ga at 2.61 Å and 3 Zr at 2.74 Å", "Ga1": "3 Ga at 2.56 Å and 6 Zr at 2.86 Å", "Ga2": "4 Ga (2 at 2.56 and 2 at 2.85 Å), 2 Ir at 2.61 Å and 6 Zr (2 at 3.06 and 4 at 3.13 Å)"}, "lowest_mixture_of_other_formulas": [{"formula": "ZrGa2", "space_group": "Imma", "share_of_atoms": 0.667, "formation_energy_eV_per_atom": -0.642, "structure_is_from": "our own calculations"}, {"formula": "ZrIrGa", "space_group": "P-62m", "share_of_atoms": 0.333, "formation_energy_eV_per_atom": -0.932, "structure_is_by_analogy": true}], "energy_above_that_mixture_meV_per_atom": -4}, "structure": {"cell": {"a": 6.672, "c": 4.045}, "sites": [["Zr", "3f", 0.41, 0, 0], ["Ir", "1a", 0, 0, 0], ["Ga", "2d", "1/3", "2/3", 0.5], ["Ga", "3g", 0.7536, 0, 0.5]], "relaxed_in": "r²SCAN", "before_relaxation": {"source": "a guess, made by putting other elements into another crystal's structure, and relaxing or resizing it with learned potentials", "space_group": "P-62m", "cell": {"a": 6.628, "c": 4.093}, "sites": [["Zr", "3f", 0.4204, 0, 0], ["Ir", "1a", 0, 0, 0], ["Ga", "2d", "1/3", "2/3", 0.5], ["Ga", "3g", 0.76, 0, 0.5]]}}, "notes_on_the_results": {"notes": ["The ZrGa₂ in the mixture lies 26 meV per atom below a measured form, which is in space group Cmmm (COD 1522709).", "The relaxed crystal is itself among the listed phases, one built by analogy with a form of Lu₃CoGa₅.", "No lower state came from starting with parallel spins."]}, "run_times": {"relaxation_and_ground_state": ["The learned potential PET-MAD, first guess at the structure, which DFT may not use (9 atoms): 7 s on 4 vCPUs (AMD EPYC).", "r²SCAN single point, 5 runs (9 atoms): from 9 s (243 k-points, light settings) to 22 s (768 k-points) on 4 vCPUs (AMD EPYC), summing to 81 s.", "r²SCAN relaxation (9 atoms, 324 k-points, 5 steps): 22 s on 4 vCPUs (AMD EPYC).", "r²SCAN single point with band energies (9 atoms, 360 k-points, bands at 134 k-points): 28 s on 4 vCPUs (AMD EPYC).", "r²SCAN single point with density of states (9 atoms, 175 k-points, 1,400-point k-mesh for the density of states): 18 s on 4 vCPUs (AMD EPYC).", "r²SCAN+SOC single point with density of states (9 atoms, 175 k-points, 1,400-point k-mesh for the density of states): 24 s on 16 vCPUs (AMD EPYC).", "Together these used 17 vCPU-minutes."]}}